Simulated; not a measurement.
{"reaction": "[Ce(H₂O)₈]³⁺ + C₃H₅O₃⁻ ⇌ [Ce(C₃H₅O₃)(H₂O)₇]²⁺ + H₂O", "what": "Binding of C₃H₅O₃⁻, to give Ce(III) with 1 × L-lactate, at a net charge of +2", "ligand": {"name": "L-lactate", "as_a_neutral_molecule": "C₃H₆O₃", "SMILES_without_its_movable_protons,_and_with_its_donors_numbered": "[O-:1][C@@H](C)C([O-:2])=[O:3]"}, "about": "An equilibrium in water at 25 °C and infinite dilution, of the sort that decides what wet etches, cleans and polishes dissolve and keep in solution. A complex here has one central atom, and is given in its lowest form found, with whatever number of bound waters that has. Ions and ligands are crossed to fill series, so many of these species would really precipitate, polymerise or react further, or form too slowly to be seen, and none of that is considered.", "series": ["Binding of C₃H₅O₃⁻, to give M(III) with 1 × L-lactate, at a net charge of +2", "Binding of L, with a charge of −1, to give Ce(III) with 1 × L, at a net charge of +2", "Binding of C₃H₅O₃⁻, to give Ce(III) with n × L-lactate, at a net charge of +3 − n"], "method": {"solvent": "There are two models of the water, both inside a continuum. The fuller one gives each solute 12 explicit outer waters, beyond any that are bound to its centre. The other has no outer waters. The continuum has no hydrogen bonds, and hydrates small or highly charged ions too weakly, so without outer waters a reaction that neutralises charge is often too favourable by many powers of ten.", "structures": "The learned potential OrbMol-v2, with a cheap continuum and corrections from DFT, searched the number of bound waters, the donors, the protons' places, the shape and the conformation. The lowest forms were then relaxed in B3LYP-D4 by PySCF, in C-PCM water with SMD's radii, with def2-SVP on H to F, def2-TZVP on heavier atoms (less the main groups' f functions), and diffuse functions on N, chalcogens and halogens. They were ranked by their free energy in ωB97M-V, the main method, less 8 kJ/mol for each bound water, which is our estimate of its gain from outer waters. The lowest was given outer waters, as were any close second and any likely form with one or two more bound waters, which may last only among outer ones. The lowest of those was then taken, by that method and the potential's vibrations, or by DFT's own where those were in doubt. It's used in every method. The model with no outer waters uses the form from which that cluster was begun, which needn't be its own lowest. Except under its clusters, a species is described below as it is with no outer waters.", "outer_waters": "The learned potential searched about 250 arrangements of the outer waters on that form, and B3LYP-D4 relaxed the whole of the likeliest cluster in which the solute keeps its protons and ligands. Its vibrations are from one-sided differences of DFT's forces, less the potential's estimate of their anharmonic error. A solute X has the chemical potential of X(H₂O)₁₂, less that of (H₂O)₁₂ at a twelfth of the liquid's concentration. One minimum so stands for the liquid's many arrangements. Bound waters may come off as it relaxes, which leaves more than 12 outer ones, and those further ones are subtracted at water's own chemical potential. The solute's conformation isn't searched again among the waters, so it may keep an inner hydrogen bond that they would really open. A free ligand, or an ion with only water's ligands, usually has the mean of two or three independent searches. Any CCSD(T) value with outer waters is ωB97M-V's, plus what CCSD(T) changes in the reaction without them, in which each proton is for this counted as H₃O⁺ less H₂O. There is none if a species has another form among the waters.", "free_energies": "All methods share the terms for nuclear motion: a rigid rotor with B3LYP-D4's unscaled harmonic vibrations, from differences of its forces, with Grimme's free-rotor entropy for modes under about 100 cm⁻¹. Small imaginary wavenumbers, which waters' nearly free turns often give, count as real. The terms include the spin's multiplicity and the symmetry number, which for a complex and its clusters is that of its donors on the nearest ideal polyhedron, halved if it's chiral and its ligand isn't. A linear complex has the whole molecule's, if that is larger. Other forms, conformers and orbital degeneracy aren't counted. Solutes are at 1 mol/L, and water is the pure liquid.", "stand_ins": "So it searched again, with a closed-shell element standing in for the centre, for the forms and outer waters of [Ce(H₂O)₈]³⁺, and for the forms and outer waters of [Ce(C₃H₅O₃)(H₂O)₇]²⁺. DFT relaxed both results with the real element, and the second was taken if it was clearly lower or a new form.", "energies": "Final energies are single points by PySCF, in the def2-TZVPD basis with density fitting, in SMD's continuum of water at 25 °C, with SMD18's radii for Br and I and at least 2 Å for each metal. Elements past Kr have def2's scalar-relativistic core potentials, and there is no other relativity, no spin–orbit coupling and no counterpoise correction. The second continuum is C-PCM, with 1.2 times the van der Waals radii (1.32 Å for H, and at least 2.4 Å for metals) and no surface tensions. The values in a vacuum are on the same structures. There most ions with two or more negative charges don't bind their last electrons, which only the basis holds in. Ce has def2-TZVP, with no diffuse functions. Open shells are unrestricted. Several fillings of the centre's open shell were tried where its levels lie close. ", "water": "With outer waters, a water molecule's chemical potential is the step from (H₂O)₁₂ to (H₂O)₁₃, by the means of about 16 searches of each. Without them, it's that of one molecule in the continuum, at 55.34 mol/L.", "properties": "Charges, spins and Wiberg's bond orders are of ωB97M-V's orbitals in SMD, in intrinsic atomic orbitals that are built on the free atoms' Hartree–Fock orbitals. The frontier levels are that calculation's too, where the lowest empty one is often a diffuse state, and the dipole is about the centre of mass.", "tests": "Of 464 species that were searched again with twice the starts, 13 came out over 14 kJ/mol lower with outer waters, which is 2.5 powers of ten in a constant, and 13 as much higher. The largest fall was 25 kJ/mol. Of 925 searches of outer waters on ions that had several, 1 ended over 25 kJ/mol above their middle one, or the lower of two. Such a stray is left out, but wouldn't be noticed in a complex with a ligand, which nearly always has only one. In 189 reactions with no outer waters, ωB97M-V/def2-QZVPPD was 2.9 kJ/mol from the main method on average (4.2% of their free energies' mean size). In 189 reactions with no outer waters, ωB97M-V by Psi4 was 0.9 kJ/mol from the main method on average (1.3% of their free energies' mean size).", "runs": "The runs below include those on rival forms, whose warnings needn't apply to the forms that are used."}, "results": [{"model": "with 12 outer waters", "equation": "[Ce(H₂O)₈]³⁺ + C₃H₅O₃⁻ ⇌ [Ce(C₃H₅O₃)(H₂O)₇]²⁺ + H₂O", "known_error": "Against 553 binding constants that were measured, or follow from measured constants, ωB97M-V's values with 12 outer waters were 2.5 powers of ten off on average (50% of their mean size), with a mean error of +1.8. The other methods' average misses were: PBE0-D3(BJ) 3.3, r²SCAN-D4 2.9, CCSD(T) 2.5 (on 131). Between like-charged cases that differ only in the ion or the ligand, the 2741 changes were off by 67% of their measured mean size, and 92% of the 1754 of a power of ten or more had the right sign. Within one oxidation state, the 2708 changes were off by 67% of their measured mean size, and 92% of the 1736 of a power of ten or more had the right sign. The check of ωB97M-V, whose marks were 2 powers of ten, 50% and 85%, was missed. For the 172 with a ligand that we class, like this one, as binding by two donors, the mean error was +2.3, with a standard deviation of 1.8. For the 51 with this case's charges, the mean error was +0.3, with a standard deviation of 2.1. For the 12 with this ion, the mean error was +1.8, with a standard deviation of 2.0. For the 6 with this ligand, the mean error was +2.2, with a standard deviation of 1.1.", "scatter": "Independent searches of one solute's outer waters scatter by about 6 kJ/mol, which here is a standard deviation of about 1.4 in the value.", "log₁₀ K of binding": {"ωB97M-V": 3.7, "PBE0-D3(BJ)": 2.2, "r²SCAN-D4": 3.1}, "agreement": "The 3 methods agree in sign, and span 1.5, or 41% of ωB97M-V's value. They share the structures and the model of the water, whose errors aren't in that spread."}, {"model": "with no outer waters", "equation": "[Ce(H₂O)₈]³⁺ + C₃H₅O₃⁻ ⇌ [Ce(C₃H₅O₃)(H₂O)₇]²⁺ + H₂O", "known_error": "Against 553 binding constants that were measured, or follow from measured constants, ωB97M-V's values with no outer waters were 9.3 powers of ten off on average (185% of their mean size), with a mean error of +9.3. The other methods' average misses were: PBE0-D3(BJ) 10.0, r²SCAN-D4 10.1, LC-ωPBE-D3(BJ) 10.4, CCSD(T) 9.1 (on 188). Between like-charged cases that differ only in the ion or the ligand, the 2741 changes were off by 121% of their measured mean size, and 93% of the 1754 of a power of ten or more had the right sign. Within one oxidation state, the 2708 changes were off by 120% of their measured mean size, and 93% of the 1736 of a power of ten or more had the right sign. The check of ωB97M-V, whose marks were 2 powers of ten, 50% and 85%, was missed. For the 172 with a ligand that we class, like this one, as binding by two donors, the mean error was +9.8, with a standard deviation of 4.6. For the 51 with this case's charges, the mean error was +10.5, with a standard deviation of 5.4. For the 12 with this ion, the mean error was +8.8, with a standard deviation of 4.4. For the 6 with this ligand, the mean error was +6.3, with a standard deviation of 2.4.", "log₁₀ K of binding": {"ωB97M-V": 7.0, "PBE0-D3(BJ)": 6.1, "r²SCAN-D4": 7.1, "LC-ωPBE-D3(BJ)": 6.3}, "agreement": "The 4 methods agree in sign, and span 1.0, or 14% of ωB97M-V's value. They share the structures and the model of the water, whose errors aren't in that spread.", "in_another_continuum": {"ωB97M-V in C-PCM": 14.6}}], "free_energy's_parts_kJ_per_mol": {"ωB97M-V energy in a vacuum": -1168.4, "ωB97M-V SMD solvation": 1103.3, "B3LYP-D4 nuclear motion, with spin and symmetry": 25.0, "total with no outer waters": -40.1, "ωB97M-V change to the model with outer waters": 19.0, "total with 12 outer waters": -21.1}, "species": [{"species": "[Ce(H₂O)₈]³⁺", "spin": "doublet", "spins_tried": ["doublet"], "ωB97M-V_⟨S²⟩": 0.75, "coordination_number": 8, "shape": "square antiprismatic", "bonds_to_the_centre": [{"donor": "H₂O", "B3LYP-D4_lengths_Å": [2.553, 2.557, 2.558, 2.562, 2.57, 2.571, 2.587, 2.587], "ωB97M-V_bond_orders": [0.32, 0.32, 0.32, 0.32, 0.31, 0.31, 0.3, 0.3]}], "ωB97M-V_charges_e": {"Ce": 1.59, "H₂O, on average": 0.18}, "ωB97M-V_spin_on_the_centre": 1.0, "most_positive_proton": {"on": "O", "ωB97M-V_charge_e": 0.432, "B3LYP-D4_bond_length_Å": 0.971}, "ωB97M-V_levels_eV": {"highest filled": -9.406, "lowest empty": 0.148}, "ωB97M-V_dipole_D": 0.64, "ωB97M-V_SMD_solvation_energy_kJ_per_mol": -1853.2, "B3LYP-D4_zero_point_energy_kJ_per_mol": 493.0, "symmetry_number": 8, "searched": {"relaxations by the learned potential": 528, "constitutions ranked by DFT": 22, "forms that DFT began to relax": 13}, "other_forms": [{"form": "[Ce(H₂O)₉]³⁺", "spin": "doublet", "shape": "tricapped trigonal prismatic", "donors": {"H₂O": 9}, "free_energy_above_it_with_no_outer_waters_kJ_per_mol": {"ωB97M-V": -2.5, "PBE0-D3(BJ)": 3.0, "r²SCAN-D4": -5.6, "LC-ωPBE-D3(BJ)": 4.5}}, {"form": "[Ce(H₂O)₇]³⁺", "spin": "doublet", "shape": "capped octahedral", "donors": {"H₂O": 7}, "free_energy_above_it_with_no_outer_waters_kJ_per_mol": {"ωB97M-V": 10.2, "PBE0-D3(BJ)": 6.1, "r²SCAN-D4": 14.4, "LC-ωPBE-D3(BJ)": 4.2}}], "forms_compared_with_outer_waters": {"about": "Each is from its own search, and as DFT left it. ", "forms": [{"form": "[Ce(H₂O)₈]³⁺", "spin": "doublet", "shape": "square antiprismatic", "donors": {"H₂O": 8}}, {"form": "[Ce(H₂O)₉]³⁺", "spin": "doublet", "shape": "capped square antiprismatic", "donors": {"H₂O": 9}}]}, "its_clusters_with_outer_waters": [{"hydrogen_bonds_given_to_the_outer_waters": 15, "hydrogen_bonds_taken_from_them": 6, "ωB97M-V_charge_on_them_e": 0.63, "B3LYP-D4_bonds_to_the_centre_Å": {"H₂O": [2.527, 2.54, 2.597, 2.598, 2.6, 2.601, 2.615, 2.618]}, "ωB97M-V_chemical_potential_less_that_with_no_outer_waters_kJ_per_mol": -4.1}, {"hydrogen_bonds_given_to_the_outer_waters": 15, "hydrogen_bonds_taken_from_them": 2, "ωB97M-V_charge_on_them_e": 0.85, "B3LYP-D4_bonds_to_the_centre_Å": {"H₂O": [2.527, 2.531, 2.538, 2.554, 2.568, 2.568, 2.625, 2.665]}, "ωB97M-V_chemical_potential_less_that_with_no_outer_waters_kJ_per_mol": -20.2}]}, {"species": "C₃H₅O₃⁻", "spin": "singlet", "the_ligands'_movable_protons_are_on": {"alcohol O": 1}, "most_positive_proton": {"on": "O", "ωB97M-V_charge_e": 0.384, "B3LYP-D4_bond_length_Å": 0.98}, "ωB97M-V_most_negative_donor's_charge_e": -0.77, "ωB97M-V_levels_eV": {"highest filled": -9.584, "lowest empty": 1.134}, "ωB97M-V_dipole_D": 5.83, "ωB97M-V_SMD_solvation_energy_kJ_per_mol": -272.2, "B3LYP-D4_zero_point_energy_kJ_per_mol": 213.9, "symmetry_number": 1, "searched": {"relaxations by the learned potential": 132, "constitutions ranked by DFT": 2, "forms that DFT began to relax": 1}, "its_clusters_with_outer_waters": [{"hydrogen_bonds_given_to_the_outer_waters": 1, "hydrogen_bonds_taken_from_them": 5, "ωB97M-V_charge_on_them_e": -0.31, "ωB97M-V_chemical_potential_less_that_with_no_outer_waters_kJ_per_mol": -4.3}, {"hydrogen_bonds_given_to_the_outer_waters": 1, "hydrogen_bonds_taken_from_them": 6, "ωB97M-V_charge_on_them_e": -0.35, "ωB97M-V_chemical_potential_less_that_with_no_outer_waters_kJ_per_mol": -0.4}, {"hydrogen_bonds_given_to_the_outer_waters": 0, "hydrogen_bonds_taken_from_them": 6, "ωB97M-V_charge_on_them_e": -0.38, "ωB97M-V_chemical_potential_less_that_with_no_outer_waters_kJ_per_mol": -7.4}]}, {"species": "[Ce(C₃H₅O₃)(H₂O)₇]²⁺", "spin": "doublet", "spins_tried": ["doublet"], "ωB97M-V_⟨S²⟩": 0.75, "coordination_number": 9, "shape": "tricapped trigonal prismatic", "bonds_to_the_centre": [{"donor": "carboxyl O of C₃H₅O₃", "B3LYP-D4_lengths_Å": [2.449], "ωB97M-V_bond_orders": [0.43]}, {"donor": "alcohol OH of C₃H₅O₃", "B3LYP-D4_lengths_Å": [2.541], "ωB97M-V_bond_orders": [0.32]}, {"donor": "H₂O", "B3LYP-D4_lengths_Å": [2.599, 2.607, 2.607, 2.612, 2.622, 2.63, 2.649], "ωB97M-V_bond_orders": [0.29, 0.29, 0.29, 0.28, 0.28, 0.27, 0.26]}], "ωB97M-V_charges_e": {"Ce": 1.45, "C₃H₅O₃": -0.55, "H₂O, on average": 0.16}, "ωB97M-V_spin_on_the_centre": 1.01, "the_ligands'_movable_protons_are_on": {"alcohol O, bound to the centre": 1}, "most_positive_proton": {"on": "O", "ωB97M-V_charge_e": 0.427, "B3LYP-D4_bond_length_Å": 0.971}, "ωB97M-V_levels_eV": {"highest filled": -8.986, "lowest empty": 0.276}, "ωB97M-V_dipole_D": 18.82, "ωB97M-V_SMD_solvation_energy_kJ_per_mol": -991.3, "B3LYP-D4_zero_point_energy_kJ_per_mol": 652.2, "symmetry_number": 1, "searched": {"relaxations by the learned potential": 640, "constitutions ranked by DFT": 115, "forms that DFT began to relax": 31}, "other_forms": [{"form": "[Ce(C₃H₅O₃)(H₂O)₈]²⁺", "spin": "doublet", "shape": "capped square antiprismatic", "donors": {"carboxyl O of C₃H₅O₃": 1, "H₂O": 8}, "the_ligands'_movable_protons_are_on": {"alcohol O": 1}, "free_energy_above_it_with_no_outer_waters_kJ_per_mol": {"ωB97M-V": 9.2, "PBE0-D3(BJ)": 8.3, "r²SCAN-D4": 4.5, "LC-ωPBE-D3(BJ)": 13.4}}, {"form": "[Ce(C₃H₅O₃)(H₂O)₇]²⁺", "spin": "doublet", "shape": "square antiprismatic", "donors": {"carboxyl O of C₃H₅O₃": 1, "H₂O": 7}, "the_ligands'_movable_protons_are_on": {"alcohol O": 1}, "free_energy_above_it_with_no_outer_waters_kJ_per_mol": {"ωB97M-V": 9.2, "PBE0-D3(BJ)": 1.3, "r²SCAN-D4": 6.1, "LC-ωPBE-D3(BJ)": 4.9}}], "B3LYP-D4_harmonic_wavenumbers_cm⁻¹": "76i 20 34 39 44 48 68 72 76 84 90 92 100 103 104 112 126 128 130 132 146 149 172 174 180 199 201 211 221 231 234 235 253 260 268 273 288 293 300 318 324 334 370 380 388 402 407 408 414 428 442 542 650 769 858 931 1036 1107 1117 1204 1324 1354 1375 1420 1439 1464 1555 1562 1566 1568 1570 1571 1573 1616 3038 3058 3126 3141 3754 3755 3757 3757 3759 3759 3760 3778 3834 3834 3836 3837 3837 3839 3839", "B3LYP-D4_atoms_Å": "Ce 0.000 0.000 0.000; O -1.988 -0.870 1.322; C -2.100 -0.783 2.750; C -2.027 -2.161 3.399; C -0.982 0.146 3.246; O -0.115 0.524 2.390; O -0.984 0.468 4.448; H -3.060 -0.301 3.000; H -2.154 -2.073 4.488; H -2.833 -2.802 3.009; H -1.058 -2.640 3.190; O -0.674 -2.149 -1.313; O 2.157 1.299 0.641; O -0.842 2.468 0.342; O 1.053 -1.996 1.303; O -2.181 0.462 -1.380; O 0.555 1.343 -2.171; O 2.085 -1.062 -1.242; H -2.685 -1.439 0.960; H -0.223 -2.954 -1.012; H -1.620 -2.359 -1.274; H 2.078 1.710 1.516; H 2.403 2.021 0.041; H -1.030 2.617 1.282; H -1.684 2.624 -0.115; H 1.183 -1.820 2.249; H 1.929 -2.231 0.958; H -2.982 0.151 -0.928; H -2.211 0.052 -2.259; H 0.150 2.222 -2.240; H 1.502 1.484 -2.327; H 1.961 -1.170 -2.198; H 2.879 -0.511 -1.152", "forms_compared_with_outer_waters": {"about": "Each is from its own search, and as DFT left it. Their free energies are by ωB97M-V and the learned potential's vibrations, and are unsure by about 10 kJ/mol. ", "forms": [{"form": "[Ce(C₃H₅O₃)(H₂O)₇]²⁺", "spin": "doublet", "shape": "tricapped trigonal prismatic", "donors": {"alcohol OH of C₃H₅O₃": 1, "carboxyl O of C₃H₅O₃": 1, "H₂O": 7}, "the_ligands'_movable_protons_are_on": {"alcohol O, bound to the centre": 1}, "free_energy_kJ_per_mol": 0}, {"form": "[Ce(C₃H₅O₃)(H₂O)₈]²⁺", "spin": "doublet", "shape": "capped square antiprismatic", "donors": {"carboxyl O of C₃H₅O₃": 1, "H₂O": 8}, "the_ligands'_movable_protons_are_on": {"alcohol O": 1}, "free_energy_kJ_per_mol": 18}]}, "its_clusters_with_outer_waters": [{"hydrogen_bonds_given_to_the_outer_waters": 13, "hydrogen_bonds_taken_from_them": 5, "ωB97M-V_charge_on_them_e": 0.52, "B3LYP-D4_bonds_to_the_centre_Å": {"carboxyl O of C₃H₅O₃": [2.474], "alcohol OH of C₃H₅O₃": [2.541], "H₂O": [2.591, 2.592, 2.607, 2.633, 2.643, 2.684, 2.685]}, "ωB97M-V_chemical_potential_less_that_with_no_outer_waters_kJ_per_mol": -6.2}], "the_first_cluster's_B3LYP-D4_atoms_Å": "Ce 0.000 0.000 0.000; O -2.039 -1.115 1.028; C -2.543 -0.830 2.329; C -2.782 -2.111 3.123; C -1.554 0.114 3.021; O -0.525 0.466 2.372; O -1.825 0.497 4.185; H -3.491 -0.271 2.232; H -3.201 -1.880 4.113; H -3.496 -2.753 2.586; H -1.838 -2.663 3.255; O -0.287 -2.296 -1.276; O 1.604 1.817 1.026; O -1.255 2.265 0.069; O 1.051 -1.846 1.484; O -2.018 0.026 -1.770; O 0.513 1.210 -2.341; O 2.470 -0.373 -0.748; H -2.769 -1.411 0.429; H 0.418 -2.911 -0.965; H -0.024 -2.041 -2.192; H 1.060 2.487 1.507; H 2.318 2.333 0.592; H -1.047 2.813 0.858; H -2.219 2.301 -0.082; H 1.750 -1.361 1.987; H 1.505 -2.524 0.941; H -2.663 -0.694 -1.545; H -1.703 -0.167 -2.666; H -0.104 1.905 -2.614; H 1.420 1.602 -2.383; H 2.653 -1.140 -1.335; H 2.815 0.399 -1.247; O -0.122 3.604 2.192; H 0.070 4.553 2.164; H -0.307 3.384 3.145; O 3.619 3.446 -0.040; H 3.401 4.392 -0.027; H 4.485 3.377 0.392; O 2.864 -2.427 -2.595; H 2.140 -2.065 -3.159; H 3.668 -2.414 -3.135; O 3.113 1.901 -2.210; H 3.396 2.558 -1.530; H 3.741 1.964 -2.944; O -2.513 -3.925 -1.864; H -1.707 -3.390 -1.677; H -2.481 -4.101 -2.816; O 1.903 -3.731 -0.394; H 2.406 -3.451 -1.193; H 1.928 -4.699 -0.375; O -0.576 2.824 4.740; H -1.218 3.362 5.226; H -1.027 1.947 4.592; O -5.901 -0.044 -1.171; H -5.277 0.719 -1.153; H -6.356 0.024 -2.024; O 2.726 -0.071 2.756; H 2.393 0.656 2.180; H 3.667 -0.149 2.540; O -3.804 -1.759 -0.833; H -3.661 -2.600 -1.321; H -4.672 -1.348 -1.053; O 0.622 -1.234 -3.643; H 0.200 -1.260 -4.515; H 0.564 -0.300 -3.329; O -3.872 1.906 -1.064; H -3.218 1.319 -1.513; H -4.024 2.641 -1.677"}], "run_times": ["a search by a learned potential (OrbMol-v2, with a cheap continuum), with single points by B3LYP-D4 in C-PCM water in PySCF, 4 runs (3 to 33 atoms): 18 to 1,626 s each on 8 vCPUs (AMD EPYC).", "relaxation of the likeliest forms by B3LYP-D4 in C-PCM water, in PySCF, 8 runs (28 to 36 atoms): 551 to 5,860 s each on 16 vCPUs (AMD EPYC, Intel Xeon).", "a search by a learned potential (OrbMol-v2, with a cheap continuum), with single points and forces by B3LYP-D4 in C-PCM water in PySCF, 3 runs (30 to 36 atoms): 680 to 4,378 s each on 8 vCPUs (AMD EPYC, Intel Xeon).", "a search by a learned potential (OrbMol-v2, with a cheap continuum and a closed-shell stand-in for the centre), with single points by B3LYP-D4 in C-PCM water in PySCF, 2 runs (28 to 36 atoms): 506 to 3,868 s each on 8 vCPUs (AMD EPYC).", "a search by a learned potential (OrbMol-v2, with a cheap continuum and a closed-shell stand-in for the centre), with single points and forces by B3LYP-D4 in C-PCM water in PySCF, 2 runs (28 to 36 atoms): 740 to 3,760 s each on 8 vCPUs (AMD EPYC).", "relaxation of the likeliest forms by B3LYP-D4 in C-PCM water, in PySCF (19 atoms): 372 s on 8 vCPUs (AMD EPYC).", "relaxation of the likeliest forms by B3LYP-D4 in C-PCM water, in PySCF, 2 runs (3 to 11 atoms): 17 to 46 s each on 4 vCPUs (AMD EPYC).", "vibrations by B3LYP-D4 in C-PCM water, in PySCF, 2 runs (3 to 11 atoms): 5 to 102 s each on 4 vCPUs (AMD EPYC, Intel Xeon).", "def2-TZVPD single points in PySCF, in four functionals in SMD water, and in ωB97M-V also in C-PCM and a vacuum, 6 runs (3 to 25 atoms): 11 to 1,852 s each on 4 vCPUs (AMD EPYC, Intel Xeon).", "def2-TZVPD single points in PySCF, in four functionals in SMD water, and in ωB97M-V also in C-PCM and a vacuum, 17 runs (27 to 36 atoms): 748 to 2,530 s each on 8 vCPUs (AMD EPYC, Intel Xeon).", "vibrations by B3LYP-D4 in C-PCM water, in PySCF, 8 runs (28 to 36 atoms): 1,016 to 1,510 s each on 32 vCPUs (AMD EPYC, Intel Xeon).", "vibrations by B3LYP-D4 in C-PCM water, in PySCF, 2 runs (22 to 25 atoms): 736 to 1,107 s each on 16 vCPUs (AMD EPYC).", "a search of outer waters by a learned potential (OrbMol-v2, with a cheap continuum), 9 runs (47 to 72 atoms): 733 to 1,706 s each on 32 vCPUs (AMD EPYC, Intel Xeon).", "relaxation with outer waters by B3LYP-D4 in C-PCM water, in PySCF, 12 runs (61 to 72 atoms): 1,302 to 3,271 s each on 32 vCPUs (AMD EPYC, Intel Xeon).", "a search of outer waters by a learned potential (OrbMol-v2, with a cheap continuum), with a closed-shell stand-in for the centre, 6 runs (61 to 72 atoms): 1,698 to 3,178 s each on 32 vCPUs (AMD EPYC).", "def2-TZVPD single points in PySCF, in three functionals in SMD water, 4 runs (61 to 64 atoms): 1,321 to 1,954 s each on 32 vCPUs (AMD EPYC, Intel Xeon).", "vibrations with outer waters by B3LYP-D4 in C-PCM water, in PySCF, 21 runs (47 to 69 atoms): 1,635 to 5,206 s each on 32 vCPUs (AMD EPYC, Intel Xeon).", "relaxation with outer waters by B3LYP-D4 in C-PCM water, in PySCF, 3 runs (47 atoms): 495 to 765 s each on 16 vCPUs (AMD EPYC).", "def2-TZVPD single points in PySCF, in three functionals in SMD water, 3 runs (47 atoms): 675 to 865 s each on 16 vCPUs (AMD EPYC).", "def2-TZVPD single points in PySCF, in three functionals in SMD water, 2 runs (69 to 72 atoms): 1,926 to 2,197 s each on 60 vCPUs (Intel Xeon)."]}